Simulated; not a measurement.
{"formula": "YSc3Hf2N6", "space_group": "C2/m", "property": "electric field gradients and quadrupole couplings", "method": {"name": "r²SCAN", "program": "dft", "known_error": "In our tests on 74 crystals, 83 quadrupole couplings of various elements lay typically 10% from the measured ones, and within 25% four times in five, though small ones can be far off."}, "notes": ["The gradients are for atoms at rest. Vzz is the tensor's principal value of largest size. A coupling is the size of eQVzz/h, for the isotope's tabulated quadrupole moment Q (Stone, IAEA, INDC(NDS)-0833, 2021). A site's number counts its element's sites in the structure's order.", "Spin–orbit coupling is left out, which can move the gradients at and beside Hf. In our tests it moved some heavy elements' by next to nothing, and Bi's in Bi₂Se₃ by over half."], "caution": "Some of these results are doubtful; see the notes after them.", "structure": {"cell": {"a": 14.07, "b": 3.229, "c": 6.471, "beta": 102.94}, "sites": [["Y", "2a", 0, 0, 0], ["Sc", "2c", 0, 0, 0.5], ["Sc", "4i", 0.3329, 0, 0.1672], ["Hf", "4i", 0.3331, 0, 0.6651], ["N", "4i", 0.1688, 0, 0.5801], ["N", "4i", 0.1717, 0, 0.0934], ["N", "4i", 0.4963, 0, 0.7353]], "relaxed_in": "r²SCAN", "starting_structure": "a calculated one from the Alexandria database"}, "values": {"sites": {"Y": {"Vzz_1e21_V_per_m2": -2.61, "asymmetry": 0.32}, "Sc1": {"Vzz_1e21_V_per_m2": 3.32, "asymmetry": 0.24, "Vzz_axis": "towards a neighbouring N", "isotope": "45Sc", "quadrupole_coupling_size_MHz": 17.7, "highest_NQR_line_MHz": 3.76}, "Sc2": {"Vzz_1e21_V_per_m2": -1.46, "asymmetry": 0.09, "Vzz_axis": "towards a neighbouring N", "isotope": "45Sc", "quadrupole_coupling_size_MHz": 7.79, "highest_NQR_line_MHz": 1.67}, "Hf": {"Vzz_1e21_V_per_m2": -3.31, "asymmetry": 0.32, "isotope": "177Hf", "quadrupole_coupling_size_MHz": 269, "highest_NQR_line_MHz": 57.1}, "N1": {"Vzz_1e21_V_per_m2": -0.26, "asymmetry": 0.68, "isotope": "14N", "quadrupole_coupling_size_MHz": 0.128, "highest_NQR_line_MHz": 0.118}, "N2": {"Vzz_1e21_V_per_m2": -1.09, "asymmetry": 0.06, "isotope": "14N", "quadrupole_coupling_size_MHz": 0.538, "highest_NQR_line_MHz": 0.412}, "N3": {"Vzz_1e21_V_per_m2": 1.13, "asymmetry": 0.1, "isotope": "14N", "quadrupole_coupling_size_MHz": 0.56, "highest_NQR_line_MHz": 0.434}}}, "ground_state": {"method": "r²SCAN", "program": "dft", "energy_above_hull_meV_per_atom": 38, "magnetic_order": "none"}, "notes_on_the_results": {"notes": ["At Y, Hf, N1, N2 and N3, a coarser mesh of k-points may change the gradient by up to a quarter, or by 0.04 × 10²¹ V/m² where it is small."]}, "run_times": {"this_property": ["r²SCAN single point with electric field gradients, 2 runs (12 atoms): 14 s (648 k-points) and 18 s (1,440 k-points) on 16 vCPUs (AMD EPYC)."]}}